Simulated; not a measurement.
{"formula": "Y3Ga", "space_group": "Immm", "property": "relaxed structure and formation energy", "method": {"name": "r²SCAN", "program": "dft", "known_error": "On alloys and other crystals with few anions or none in our tests, it missed measured formation enthalpies by 0.05 eV per atom and volumes by 1.5% on average. Its competing phases and elements may have used any of our builds. Put on one zero, their energies agreed within 0.13 meV per atom in nine of ten, but about one magnetic run in fifty ended in another state."}, "notes": ["A learned potential took the relaxation's first steps, and DFT finished it. No distortion of lower symmetry was looked for, except any that an order of spins or orbitals brings, so the crystal may be unstable against one.", "The hull is built from a list of measured and predicted phases of these elements, in the same method. Most of those were relaxed by a learned potential and then loosely by DFT, which in a few left the potential's cell as it was.", "In our tests the cohesive energies of 22 transition metals missed by 0.4 eV per atom on average, and a compound carries its elements' errors in proportion.", "The states at the Fermi level are averaged over about 0.1 eV.", "A label such as Y1 counts that element's sites, in the structure's order.", "The formation energy is relative to hcp Y (ferromagnetic in r²SCAN, unlike the real metal; the moments lower that metal by about 40 meV per Y atom) and α-Ga."], "values": {"formation_energy_eV_per_atom": -0.332, "energy_above_hull_meV_per_atom": 77, "cohesive_energy_eV_per_atom": 4.13, "band_gap_eV": 0.0, "states_at_fermi_level_per_eV_per_atom": 0.83, "unenhanced_sommerfeld_coefficient_mJ_per_K2_per_mol_of_atoms": 1.95, "density_g_per_cm3": 5.01, "volume_Å3_per_atom": 27.85, "magnetic_order": "none", "dimensions_of_bonding": 3, "is_polar": false, "nearest_neighbours_Å": {"Y–Ga": 3.03}, "neighbours": {"Y1": "4 Ga at 3.21 Å and 10 Y (4 at 3.53, 2 at 3.75 and 4 at 3.81 Å)", "Y2": "2 Ga at 3.03 Å (76° apart) and 10 Y at 3.34 to 3.81 Å", "Ga": "8 Y (4 at 3.03 and 4 at 3.21 Å) [cube]"}, "shortest_distances_of_other_pairs_Å": {"Ga–Ga": 3.75}, "lowest_mixture_of_other_formulas": [{"formula": "Y3Ga2", "space_group": "I4/mcm", "share_of_atoms": 0.625, "formation_energy_eV_per_atom": -0.653, "structure_is_from": "the Materials Project"}, {"formula": "Y", "share_of_atoms": 0.375}], "energy_above_that_mixture_meV_per_atom": 77}, "structure": {"cell": {"a": 3.75, "b": 5.214, "c": 11.399}, "sites": [["Y", "2a", 0, 0, 0], ["Y", "4j", 0.5, 0, 0.2911], ["Ga", "2c", 0.5, 0.5, 0]], "relaxed_in": "r²SCAN", "before_relaxation": {"source": "a calculated one from the Alexandria database", "space_group": "Immm", "cell": {"a": 3.714, "b": 5.258, "c": 11.414}, "sites": [["Y", "2a", 0, 0, 0], ["Y", "4j", 0.5, 0, 0.2893], ["Ga", "2c", 0.5, 0.5, 0]]}}, "notes_on_the_results": {"notes": ["Learned potentials relaxed some other structures of this formula and put them higher, and DFT didn't calculate them. The nearest are in space groups P6_3/mmc and Pm-3m, and are estimated to lie about 60 and 80 meV per atom higher.", "The relaxed crystal is itself among the listed phases, one from Alexandria.", "No lower state came from starting with parallel or opposed spins."]}, "run_times": {"relaxation_and_ground_state": ["The learned potential PET-MAD, first guess at the structure, which DFT may not use (4 atoms): 16 s on 4 vCPUs (AMD EPYC).", "r²SCAN single point, 10 runs: from 7 s (4 atoms, 432 k-points, light settings) to 15 s (8 atoms, 216 k-points, spin-polarised, light settings) on 4 vCPUs (AMD EPYC), summing to 1.8 min.", "r²SCAN single point (8 atoms, 240 k-points, spin-polarised, light settings): 9 s on 16 vCPUs (AMD EPYC).", "r²SCAN relaxation (4 atoms, 320 k-points, 5 steps): 11 s on 4 vCPUs (AMD EPYC).", "r²SCAN relaxation (4 atoms, 1,944 k-points, 5 steps): 13 s on 16 vCPUs (AMD EPYC).", "r²SCAN single point with band energies (4 atoms, 432 k-points, bands at 327 k-points): 11 s on 4 vCPUs (AMD EPYC).", "Together these used 16 vCPU-minutes."]}}